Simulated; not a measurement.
{"formula": "Sc2MgTi", "space_group": "P4/mmm", "property": "electric field gradients and quadrupole couplings", "method": {"name": "r²SCAN", "program": "dft", "known_error": "In our tests on 74 crystals, none a known magnet or with a U, 83 quadrupole couplings lay typically 10% from the measured ones, but small ones can be far off, and in four salts with nearly degenerate d orbitals Fe's Mössbauer splittings were mostly 1.6 to 3 times too large."}, "notes": ["The gradients are for atoms at rest. Vzz is the tensor's principal value of largest size. A coupling is the size of eQVzz/h, for the isotope's tabulated quadrupole moment Q (Stone, IAEA, INDC(NDS)-0833, 2021).", "The gradients are those of the magnetic state, whose order, uneven filling of the orbitals or slight distortion can give a site a gradient or an asymmetry that the structure's symmetry forbids. Where it makes a site's atoms differ, the largest is given. An NQR line leaves out the hyperfine field of that order, which would split it."], "caution": "Some of these results are doubtful; see the notes after them.", "structure": {"cell": {"a": 3.258, "c": 8.449}, "sites": [["Sc", "2g", 0, 0, 0.2688], ["Mg", "1c", 0.5, 0.5, 0], ["Ti", "1d", 0.5, 0.5, 0.5]], "relaxed_in": "r²SCAN", "starting_structure": "a calculated one from the Alexandria database"}, "values": {"sites": {"Sc": {"Vzz_1e21_V_per_m2": -0.19, "asymmetry": 0.0, "Vzz_axis": "along c", "isotope": "45Sc", "quadrupole_coupling_size_MHz": 1.01, "highest_NQR_line_MHz": 0.217}, "Mg": {"Vzz_1e21_V_per_m2": -0.42, "asymmetry": 0.0, "isotope": "25Mg", "quadrupole_coupling_size_MHz": 2.04, "highest_NQR_line_MHz": 0.613}, "Ti": {"Vzz_1e21_V_per_m2": 1.41, "asymmetry": 0.0, "isotope": "49Ti", "quadrupole_coupling_size_MHz": 8.43, "highest_NQR_line_MHz": 1.81}}}, "ground_state": {"method": "r²SCAN", "program": "dft", "energy_above_hull_meV_per_atom": 15, "magnetic_order": "antiferromagnetic"}, "notes_on_the_results": {"notes": ["At Mg and Ti, a coarser mesh of k-points may change the gradient by up to a quarter, or by 0.04 × 10²¹ V/m² where it is small.", "The remaining notes are on the crystal's structure and ground state.", "Only some starts reach its moments, and DFT often gives such a metal moments that the real one lacks, so this one's may not be real."]}, "run_times": {"this_property": ["r²SCAN single point with electric field gradients, 2 runs (8 atoms, spin-polarised): 18 s (980 k-points) and 25 s (2,250 k-points) on 16 vCPUs (AMD EPYC)."]}}